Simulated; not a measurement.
{"formula": "GaAl7", "space_group": "Fm-3m", "property": "plasma frequency and Fermi velocity", "method": {"name": "r²SCAN", "program": "The DFT code and BoltzTraP2 26.3.1", "known_error": "In our tests on 28 metals, its plasma frequencies missed the measured ones by 13% in the median and were mostly too high, most of all in the magnets Fe and FeSn, at 1.7 and 2.6 times the measured."}, "notes": ["BoltzTraP2 interpolated the bands from 2456 irreducible k-points. The sums over the Fermi surface are at 300 K, without spin–orbit coupling. The plasma frequency is Drude's, unscreened. All electrons are taken to have one mean free path λ, which isn't calculated. Correlations that make electrons heavier are left out."], "structure": {"cell": {"a": 7.998}, "sites": [["Ga", "4a", 0, 0, 0], ["Al", "4b", 0.5, 0.5, 0.5], ["Al", "24d", 0, 0.25, 0.25]], "relaxed_in": "r²SCAN", "starting_structure": "a calculated one from the Alexandria database"}, "values": {"plasma_frequency_eV": 11.06, "rms_fermi_velocity_1e5_m_per_s": 14.1, "resistivity_times_mean_free_path_1e-16_ohm_m2": 5.99}, "ground_state": {"method": "r²SCAN", "program": "dft", "energy_above_hull_meV_per_atom": 29, "magnetic_order": "none"}, "notes_on_the_results": {"notes": ["On their own k-mesh, these sums have 0.37 states per eV and atom at the Fermi level."]}, "run_times": {"this_property": ["r²SCAN single point with band energies, 3 runs (8 atoms, 7×7×7 k-mesh): from 6 s (bands at 29 k-points) to 9 s (bands at 72 k-points) on 4 vCPUs (AMD EPYC), summing to 23 s.", "r²SCAN single point with band energies, 8 runs (8 atoms, 7×7×7 k-mesh): from 6 s (bands at 364 k-points) to 15 s (bands at 2,456 k-points) on 16 vCPUs (AMD EPYC), summing to 62 s.", "BoltzTraP2, band interpolation and Boltzmann transport, 6 runs (8 atoms, 6 bands): from 12 s (29 irreducible k-points) to 1.7 min (2,456 irreducible k-points) on 4 vCPUs (AMD EPYC), summing to 3.0 min.", "Together these used 30 vCPU-minutes."]}}